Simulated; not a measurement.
{"formula": "VN", "space_group": "Fm-3m", "property": "relaxed structure and ground state", "method": {"name": "BEEF-vdW", "program": "VASP 6.6.1", "in_general": "The crystal is relaxed with density functional theory in VASP, a plane-wave PAW code, using BEEF-vdW, a nonlocal van der Waals functional that was trained on molecules, solids and surfaces, with spin. DFT starts from a learned potential's guess (PET-MAD or PET-OMat) where that lies near the starting structure, and from the starting structure too where the guess goes far. A few collinear magnetic orders are tried wherever a moment survives, and the relaxation keeps the starting symmetry unless such an order lowers it. All this is at 0 K, for perfectly ordered crystals, without zero-point energy, spin–orbit coupling or a Hubbard U. VASP gives the energies, forces and stresses, and our own optimiser moves the atoms and the cell, with the stress corrected for the finite cutoff."}, "structure": {"cell": {"a": 4.136}, "sites": [["V", "4a", 0, 0, 0], ["N", "4b", 0.5, 0.5, 0.5]], "relaxed_in": "BEEF-vdW", "starting_structure": "a measured one from the Crystallography Open Database", "before_relaxation": {"space_group": "Fm-3m", "cell": {"a": 4.133}, "sites": [["V", "4a", 0, 0, 0], ["N", "4b", 0.5, 0.5, 0.5]]}}, "values": {"volume_Å3_per_atom": 8.84, "density_g_per_cm3": 6.1, "formation_energy_eV_per_atom": -0.888, "band_gap_eV": 0.0, "magnetic_order": "antiferromagnetic", "net_spin_moment_μB_per_formula_unit": 0.0, "largest_atomic_spin_moment_μB": 0.57}, "measured": ["Measured at an unlisted temperature: a = 4.133 Å (Sharygin et al., Minerals, 2020; COD 1557477). The relaxed volume is 0.2% larger."], "notes_on_the_results": {"notes": ["Relaxed VN: space group Fm-3m, 2 atoms in the primitive cell, 8.84 Å³ per atom, 6.10 g/cm³", "Neighbours: V has 6 N at 2.07 Å and 12 V at 2.92 Å [VN₆ octahedron]. N has 6 V at 2.07 Å.", "Formation energy: −0.888 eV per atom, from bcc V (space group Im-3m) and N₂ molecules.", "Magnetism: antiferromagnetic, with no net moment. Spins are opposed in 2/3 of the V–V pairs at 2.92 Å and in none at 4.14 Å. The spins form alternating (100) layers, 2.1 Å apart. The pairs that N bridges at over 140° are V–N–V at 4.14 Å (180°), all parallel. The moments within atomic spheres, whose radii are about 0.4 of each atom's shortest bond and so grow with it, are V ±0.57 μB. DFT often gives a metal weak moments that the real one lacks, so these may not be real.", "This is the lowest state found from six collinear starts. On the structure relaxed from parallel spins, rougher runs with fewer k-points give the states these energies in meV per V, by the share of V–V pairs that are opposed: this order (2/3 at 2.92 Å and none at 4.12 Å), −7.8; 2/3 at 2.92 Å and 1/3 at 4.12 Å (0.4 μB on V), −3.6; no moments, 0. With each relaxed and with the full k-points, this state lies 10.1 meV per V below the state without moments.", "This order strains the crystal by up to 0.7%, which is averaged out in the structure above.", "Band gap (BEEF-vdW): none, so it is a metal. The density of states at the Fermi level, averaged over about 0.1 eV, is 0.88 per eV per atom."]}, "run_times": {"this_calculation": ["VASP, BEEF-vdW single point, 9 runs (light settings): from 10 s (2 atoms, 13×13×13 k-mesh) to 2.5 min (8 atoms, 864 k-points, spin-polarised) on 16 vCPUs, summing to 7.8 min.", "The learned potential PET-OMat, finite-difference Hessian to precondition DFT's relaxation, 5 runs: from 6 s to 11 s (both of those: 2 atoms) on 4 vCPUs (AMD EPYC), summing to 41 s.", "VASP, BEEF-vdW relaxation, 5 runs (3 steps): from 38 s (2 atoms, 14×14×14 k-mesh) to 4.8 min (4 atoms, 2,916 k-points, spin-polarised) on 16 vCPUs (AMD EPYC), summing to 9.4 min.", "VASP, BEEF-vdW single point with band energies (4 atoms, 2,916 k-points, bands at 288 k-points, spin-polarised): 2.9 min on 16 vCPUs (AMD EPYC).", "Together these used 5.4 vCPU-hours."]}}